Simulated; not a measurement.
{"film": "amorphous GeSe₂", "guest": "Ba", "method": "Plane-wave PAW DFT in our DFT code, at Γ, in fixed periodic cells with one added atom of the guest. Many starts were proposed by a learned potential, and r²SCAN found every structure here, with a cutoff of 330 eV, coarse grids and a held total spin. Energies are single points at those structures, with a free spin and the program's search for lower electronic states, in r²SCAN, r²SCAN+rVV10 and PBEsol at 570 eV, and in HSE06 and DD-PBE0 at 510 eV. (The cutoffs are smooth, and the program's warnings quote their upper ends, 10% higher.) Another method may prefer another site, spin or path than r²SCAN's. DD-PBE0 is PBE0 with 1/ε∞ of exact exchange, here 0.18. A full shell with a wide gap was tested for a magnetic state only in r²SCAN. There is no spin–orbit coupling, and no thermal or zero-point term. A cell's highest filled and lowest empty Kohn–Sham levels are given where they lie at the guest, shifted for its images, which can put them outside the gap.", "cells": "The film is modelled by 6 periodic cells, with no surface, which were chosen from 10 for a low energy and a wide gap. First a learned NEP potential quenched them from the melt at a median rate of about 0.5 K/ps under 0.3 GPa, and the learned PET-MAD-S 1.6 annealed those. r²SCAN, in an earlier build of our DFT code, then aged each by keeping whichever of over 100 local disturbances lowered it, and r²SCAN+rVV10 relaxed it to zero stress. This record uses 3 of them. ", "check_against_measurements": "We found no measured energy of solution or charge level to check these against. In As₂Se₃, cells with Cu, Ag or Au are stablest at −1 at mid-gap, while tracers of all three drift as about +1 in the real glass. In HSE06, +1 lies under 0.1 eV higher (4% of the gap or less). The guest's Bader charge is nearly the same at both, so the glass holds the two further electrons. Ten ions' bonds in silica, two silicate glasses and As₂Se₃ were a mean of 3.7% from those in X-ray absorption, and mostly too long, which missed our mark of 3%. The measured ions have compensating charges nearby, which these lack, and six are in a glass of another composition.", "known_errors": "Cells scatter by a median 0.14 eV, and in 10 trials another seed's first search moved the stablest energy by a mean of 0.15 eV (each about 6% of a typical one), and at worst by 0.65 eV. In cells four times as large, 9 energies at charge +1 moved by a mean of 0.02 eV (about 1%), 16 at +2 by 0.10 eV (2%), and 10 at higher charges by 0.25 eV (5%), and at worst by 0.53 eV. About a tenth of charged sites have a potential that is centred away from the guest, and can be further off. VASP's r²SCAN, at the same structures, differed from 21 energies of solution by a mean of 0.04 eV (1.5%). A search twice as hard found a site over 0.1 eV lower for 16 of 81 charges, and ended that much higher for 3. Real films have rarer and deeper sites, and other defects, than a few small cells do, and their density may differ.", "film_alone": {"atoms_in_a_cell": {"Ge": 34, "Se": 68}, "density_g_per_cm3": 4.15, "r²SCAN_permittivity_at_Γ_as_a_median_of_three_cells": {"static": 7.86, "optical": 5.7}, "flaws_summed_over_these_cells": {"Ge with 2 bonds": 5, "Ge with 3 bonds": 3, "Se with 3 bonds": 4, "Se with 1 bonds": 1}}, "definitions": "An energy of solution is that of moving one atom from its own crystal (bcc Ba, relaxed in each semilocal method on a dense mesh), or from the vacuum, to the lowest site found in a cell. Any electrons go to or from the middle of that method's gap. A real contact sets another Fermi level, and each eV higher adds the charge × 1 eV, so a negative energy needn't mean that the metal dissolves. A charge is the whole cell's, and needn't be the guest's oxidation state. Its images are corrected by Kumagai and Oba's scheme. Charges from 0 to +2 were tried. A learned potential relaxed over 100 starts in a cell, in its voids and its bonds, and at each charge r²SCAN relaxed the lowest few and some others. The guest replaces no atom, so a slow reaction with the film could end lower. A charge has values only if r²SCAN leaves no loose electron, hole or spin in the film in at least half of the cells, though the film's own bonds may take up or give a pair of electrons. A level under 0 or over the gap lies in a band. Two of the film's atoms count as bonded up to 0.33 Å over their covalent radii's sum, unless both are Si, Ge, B or P and they share two or more N, O or C neighbours. A bond is listed as broken or made only if their distance also changes by over 0.5 Å, and a metal's contacts with metals, Si or Ge aren't listed.", "stablest_charge_at_mid-gap": {"r²SCAN": "0", "r²SCAN+rVV10": "0", "PBEsol": "0", "HSE06": "0", "DD-PBE0": "0"}, "its_mean_energy_of_solution_eV": {"from_its_crystal": {"r²SCAN": -4.57, "r²SCAN+rVV10": -4.79, "PBEsol": -4.19}, "from_the_free_atom": {"r²SCAN": -6.58, "r²SCAN+rVV10": -6.98, "PBEsol": -6.31, "HSE06": -6.05, "DD-PBE0": -6.02}}, "references'_moments_μB": {"an_atom_of_its_crystal": {"r²SCAN": 0.0, "r²SCAN+rVV10": 0.1, "PBEsol": 0.0}}, "methods_agree_on": {"the_stablest_charge": true, "the_sign_from_its_crystal": true, "the_sign_from_the_free_atom": true}, "by_charge": {"0": {"mean_from_its_crystal_eV": {"r²SCAN": -4.57, "r²SCAN+rVV10": -4.79, "PBEsol": -4.19}, "mean_from_the_free_atom_eV": {"r²SCAN": -6.58, "r²SCAN+rVV10": -6.98, "PBEsol": -6.31, "HSE06": -6.05, "DD-PBE0": -6.02}, "r²SCAN_lowest_sites": {"cell 1": {"from_its_crystal_eV": -4.5, "film's_bonds_changed": {"broken": {"Ge–Se": 1}, "made": {"Ge–Se": 1}}, "neighbours_Å": "Se 3.26, Se 3.42, Se 3.46, Se 3.48, Se 3.53, Se 3.59, Se 3.71, Se 3.82, Se 3.87", "guest's_Bader_charge_e": 1.52, "cell's_moment_μB": 0, "atoms_within_3.6_Å_of_the_guest_xyz": "Se -3.09 -0.41 -0.94; Se 1.01 0.40 3.24; Se -1.37 -3.04 0.92; Se -0.87 2.61 -2.13; Se 0.71 2.61 2.27; Se -2.56 1.30 2.15"}, "cell 2": {"from_its_crystal_eV": -4.46, "film's_bonds_changed": {"broken": {"Se–Se": 1}}, "neighbours_Å": "Se 3.10, Se 3.25, Se 3.27, Se 3.39, Se 3.52, Se 3.53, Se 3.61, Se 3.67", "guest's_Bader_charge_e": 1.49, "cell's_moment_μB": 0, "atoms_within_3.6_Å_of_the_guest_xyz": "Se 2.33 -0.28 2.03; Se -1.40 -1.70 2.39; Se -0.72 -1.80 -2.63; Se -3.23 0.94 0.36; Se 0.36 3.45 0.59; Se 1.11 -3.34 -0.22"}, "cell 3": {"from_its_crystal_eV": -4.73, "film's_bonds_changed": {"broken": {"Ge–Se": 4}, "made": {"Ge–Se": 3}}, "neighbours_Å": "Se 3.19, Se 3.26, Se 3.48, Se 3.51, Se 3.52, Se 3.60, Ge 3.62, Se 3.79", "guest's_Bader_charge_e": 1.52, "cell's_moment_μB": 0, "atoms_within_3.6_Å_of_the_guest_xyz": "Se 3.16 0.45 0.09; Se -2.04 0.33 -2.52; Se 1.30 -1.35 2.93; Se 1.49 2.03 -2.45; Se 0.88 2.24 2.57; Se 1.22 -1.47 -3.05"}}}, "+2": {"mean_from_its_crystal_eV": {"r²SCAN": -3.79, "r²SCAN+rVV10": -4.01, "PBEsol": -3.54}, "mean_from_the_free_atom_eV": {"r²SCAN": -5.8, "r²SCAN+rVV10": -6.21, "PBEsol": -5.66, "HSE06": -5.36, "DD-PBE0": -5.32}, "r²SCAN_lowest_sites": {"cell 1": {"from_its_crystal_eV": -3.91, "charge_correction_in_that_eV": 0.78, "film's_bonds_changed": "none", "neighbours_Å": "Se 3.38, Se 3.44, Se 3.46, Se 3.54, Se 3.58, Se 3.60, Se 3.69, Se 3.74, Se 3.74, Se 3.94", "guest's_Bader_charge_e": 1.54, "cell's_moment_μB": 0, "atoms_within_3.6_Å_of_the_guest_xyz": "Se 1.01 0.37 3.20; Se -1.43 -2.89 1.19; Se -0.94 2.60 -2.09; Se 0.67 2.61 2.30; Se -2.68 1.03 2.15"}, "cell 2": {"from_its_crystal_eV": -3.56, "charge_correction_in_that_eV": 0.8, "film's_bonds_changed": "none", "neighbours_Å": "Se 3.33, Se 3.34, Se 3.39, Se 3.50, Se 3.51, Se 3.56, Se 3.74", "guest's_Bader_charge_e": 1.56, "cell's_moment_μB": 0, "atoms_within_3.6_Å_of_the_guest_xyz": "Se 2.99 1.14 0.93; Se 0.10 3.33 0.16; Se 0.78 -1.48 2.94; Se 0.45 -0.18 -3.47; Se 2.40 -2.32 -1.09; Se -2.10 1.44 -2.50"}, "cell 3": {"from_its_crystal_eV": -3.89, "charge_correction_in_that_eV": 0.8, "film's_bonds_changed": {"broken": {"Ge–Se": 1}, "made": {"Ge–Se": 1}}, "neighbours_Å": "Se 3.19, Se 3.45, Se 3.49, Ge 3.57, Se 3.63, Se 3.65, Se 3.67, Se 3.83, Se 3.83, Se 3.90", "guest's_Bader_charge_e": 1.54, "cell's_moment_μB": 0, "highest_filled_level": {"share_on_the_guest": 0.01}, "atoms_within_3.6_Å_of_the_guest_xyz": "Se -2.01 0.30 -2.46; Se 1.56 1.91 -2.41; Se 1.67 -1.46 2.70; Ge -0.02 0.43 -3.55"}}}}, "charges_with_no_value": {"+1": "In r²SCAN a hole lies in the film, or in a new bond between its anions, in most or all of the cells."}, "doubts": ["Some of these results are doubtful; see the notes after them."], "notes_on_the_results": {"doubts": ["No lower charge than the stablest was tried.", "At charge 0 in cell 1, the guest binds to or undoes a flaw of the cell's own (Ge with 2 bonds, Se with 3 bonds), which may hold some of the charge, and may be rarer in a real film.", "At charge 0 in cell 2, the guest binds to or undoes a flaw of the cell's own (Ge with 2 bonds), which may hold some of the charge, and may be rarer in a real film.", "At charge 0 in cell 3, the guest binds to or undoes a flaw of the cell's own (Se with 1 bonds, Se with 3 bonds), which may hold some of the charge, and may be rarer in a real film.", "At charge +2 in cell 1, the guest binds to or undoes a flaw of the cell's own (Ge with 2 bonds), which may hold some of the charge, and may be rarer in a real film.", "At charge +2 in cell 3, the guest binds to or undoes a flaw of the cell's own (Se with 1 bonds), which may hold some of the charge, and may be rarer in a real film."]}, "run_times": ["the guest's starting places, by geometry alone, 3 runs: 12 to 16 s each on 4 vCPUs (AMD EPYC 9755).", "relaxations with a learned potential, and not DFT, 18 runs (103 atoms): 4 to 18 s each on one shared H100.", "relaxations at each charge, in r²SCAN at the searches' cutoff, in our DFT code, 3 runs (103 atoms): 64 to 77 s each on one H100.", "single points in r²SCAN, then r²SCAN+rVV10, then PBEsol, with the search for lower states, in our DFT code, 9 runs (102 to 103 atoms): 239 to 812 s each on 8 vCPUs (AMD EPYC, AMD EPYC 9755).", "single points in HSE06, then DD-PBE0, with the search for lower states, in our DFT code, 3 runs (102 atoms): 45 to 49 s each on one H200.", "single points in HSE06, then DD-PBE0, with the search for lower states, in our DFT code, 6 runs (103 atoms): 26 to 68 s each on one H100.", "relaxations of the film with the guest taken out, in r²SCAN at the searches' cutoff, in our DFT code, 3 runs (102 atoms): 440 to 575 s each on 4 vCPUs (AMD EPYC 9755).", "relaxations at each charge, in r²SCAN at the searches' cutoff, in our DFT code (103 atoms): 256 s on 4 vCPUs (AMD EPYC 9755).", "single points in r²SCAN, with the search for lower states, in our DFT code (102 atoms): 415 s on 8 vCPUs (AMD EPYC 9755).", "the free atom in r²SCAN, in our DFT code (1 atoms): 441 s on 8 vCPUs (AMD EPYC).", "the free atom in r²SCAN+rVV10, in our DFT code (1 atoms): 303 s on 8 vCPUs (AMD EPYC).", "the free atom in PBEsol, in our DFT code (1 atoms): 15 s on 8 vCPUs (AMD EPYC).", "the free atom in HSE06, in our DFT code (1 atoms): 33 s on 8 vCPUs (AMD EPYC).", "the free atom in DD-PBE0, in our DFT code (1 atoms): 43 s on 8 vCPUs (AMD EPYC 9755).", "the guest's own crystal, relaxed in r²SCAN, in our DFT code (1 atoms): 53 s on 8 vCPUs (AMD EPYC).", "the guest's own crystal, relaxed in r²SCAN+rVV10, in our DFT code (1 atoms): 241 s on 8 vCPUs (AMD EPYC).", "the guest's own crystal, relaxed in PBEsol, in our DFT code (1 atoms): 17 s on 8 vCPUs (AMD EPYC)."]}